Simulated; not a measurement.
{"formula": "La3Mn2C6", "space_group": "P6_3/m", "property": "electric field gradients and quadrupole couplings", "method": {"name": "r²SCAN", "program": "dft", "known_error": "These runs use the DFT code's usual PAW data, as the ground state did."}, "notes": ["The gradients are for atoms at rest. Vzz is the tensor's principal value of largest size. A coupling is the size of eQVzz/h, for the isotope's tabulated quadrupole moment Q (Stone, IAEA, INDC(NDS)-0833, 2021). A site's number counts its element's sites in the structure's order.", "The remaining notes are on the crystal's structure and ground state.", "r²SCAN can give a metal moments that are too large, or that the real one lacks, and can choose the wrong order."], "caution": "Some of these results are doubtful; see the notes after them.", "structure": {"cell": {"a": 8.446, "c": 5.372}, "sites": [["La", "6h", 0.3912, 0.0735, 0.25], ["Mn", "2b", 0, 0, 0], ["Mn", "2c", "1/3", "2/3", 0.25], ["C", "6h", 0.0377, 0.7886, 0.25], ["C", "6h", 0.1523, 0.7208, 0.25]], "relaxed_in": "r²SCAN", "starting_structure": "a guess, made by putting other elements into another crystal's structure, and relaxing or resizing it with learned potentials"}, "values": {"sites": {"La": {"Vzz_1e21_V_per_m2": 4.07, "asymmetry": 0.52, "isotope": "139La", "quadrupole_coupling_size_MHz": 20.3, "highest_NQR_line_MHz": 4.22}, "Mn1": {"Vzz_1e21_V_per_m2": -1.64, "asymmetry": 0.89, "Vzz_axis": "at 13° to its shortest bond (to C)", "isotope": "55Mn", "quadrupole_coupling_size_MHz": 13.1, "highest_NQR_line_MHz": 3.52}, "Mn2": {"Vzz_1e21_V_per_m2": 5.62, "asymmetry": 0.1, "Vzz_axis": "along c", "isotope": "55Mn", "quadrupole_coupling_size_MHz": 44.8, "highest_NQR_line_MHz": 13.4}, "C1": {"Vzz_1e21_V_per_m2": -2.85, "asymmetry": 0.5}, "C2": {"Vzz_1e21_V_per_m2": -4.21, "asymmetry": 0.15}}}, "ground_state": {"method": "r²SCAN", "program": "dft", "energy_above_hull_meV_per_atom": 27, "magnetic_order": "antiferromagnetic"}, "notes_on_the_results": {"notes": ["By Löwdin's projections in the DFT code, Mn1's d orbitals hold 5.42 electrons, and dxy + dx²−y² − (dxz + dyz)/2 − dz² is −0.01, with z along the axis of Vzz; Mn2's d orbitals hold 5.85 electrons, and dxy + dx²−y² − (dxz + dyz)/2 − dz² is −0.40, with z along the axis of Vzz. These counts move charge from anions to cations, so they compare only between sites with like neighbours, and to about 0.03 electron. A positive imbalance makes Vzz more positive, but uneven p orbitals, which aren't counted, often outweigh it.", "At La, C1 and C2, a coarser mesh of k-points may change the gradient by up to a quarter, or by 0.04 × 10²¹ V/m² where it is small.", "The gradients are those of the magnetic state, whose order, uneven filling of the orbitals or slight distortion can give a site a gradient or an asymmetry that the structure's symmetry forbids. Where it makes a site's atoms differ, the largest is given. Vzz runs from +3.72 to +4.07 at La and from −2.85 to −2.67 at C1. An NQR line leaves out the hyperfine field of that order, which would split it.", "Where the asymmetry is near 1, Vzz's sign and axis say little.", "The remaining notes are on the crystal's structure and ground state.", "In its magnetic order, a distortion strains the crystal by up to 0.5% and shifts atoms by up to 0.06 Å, which is averaged out in the structure that is given."]}, "run_times": {"this_property": ["r²SCAN single point with electric field gradients (44 atoms, 144 k-points, spin-polarised): 2.7 min on 16 vCPUs (Intel Xeon).", "r²SCAN single point with electric field gradients on a coarser k-mesh as a check (44 atoms, 80 k-points, spin-polarised): 2.3 min on 16 vCPUs (Intel Xeon).", "r²SCAN single point (44 atoms, 60 k-points, spin-polarised): 55 s on 16 vCPUs (AMD EPYC).", "Together these used 94 vCPU-minutes."]}}